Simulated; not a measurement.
{"formula": "RbLiHgF6", "space_group": "P312", "property": "magnetic ground state among collinear orders", "method": {"name": "r²SCAN", "program": "dft", "known_error": "On insulators without a U in our tests, it told rightly whether a magnet has a net moment or is an antiferromagnet in 124 of 135, missed measured ordered moments by 0.4 μB on average, and gave an order to 9 of 22 that really have none. Its competing phases and elements may have used any of our builds. Put on one zero, their energies agreed within 0.13 meV per atom in nine of ten, but about one magnetic run in fifty ended in another state."}, "notes": ["The moments are spins alone, and a site's is that within a sphere whose radius is about 0.4 of its atom's shortest bond.", "The values with spin–orbit coupling rest on a further run, with no atom moved and the spins started along c. All the others leave it out.", "The gap of a halide in r²SCAN is typically 25 to 35% too narrow, by our tests."], "caution": "Some of these results are doubtful; see the notes after them.", "values": {"magnetic_order": "ferromagnetic", "kind_of_order_is_decided_in_this_method": false, "net_moment_μB_per_formula_unit": 2.0, "magnetisation_T": 0.15, "site_moments_μB": {"Hg": 0.57, "F": 0.24}, "with_spin_orbit": {"sizes_of_spin_moments_μB": {"Hg": 0.57, "F": 0.23}, "net_spin_moment_μB_per_formula_unit": 1.97}, "without_it_on_the_same_k_points": {"sizes_of_spin_moments_μB": {"Hg": 0.57, "F": 0.24}, "net_spin_moment_μB_per_formula_unit": 2.0}, "list_of_orders": [{"order": "spins opposed in none of the Hg–Hg pairs at 5.40 Å and all at 6.19 Å", "energy_meV_per_magnetic_atom": 0.0}, {"order": "spins opposed in none of the Hg–Hg pairs at 5.40 Å and half at 6.19 Å", "energy_meV_per_magnetic_atom": 0.0}, {"order": "parallel spins", "energy_meV_per_magnetic_atom": 0}, {"order": "spins opposed in 2/3 of the Hg–Hg pairs at 5.40 Å and none at 6.19 Å", "energy_meV_per_magnetic_atom": 0.7}]}, "structure": {"cell": {"a": 5.401, "c": 6.19}, "sites": [["Rb", "1a", 0, 0, 0], ["Li", "1d", "1/3", "2/3", 0.5], ["Hg", "1f", "2/3", "1/3", 0.5], ["F", "6l", 0.0065, 0.3735, 0.6847]], "relaxed_in": "r²SCAN", "starting_structure": "a calculated one from the Alexandria database"}, "ground_state": {"method": "r²SCAN", "program": "dft", "energy_above_hull_meV_per_atom": 35}, "notes_on_the_results": {"notes": ["By their coarse meshes of k-points, the list's energies can be several meV off.", "The lowest orders that were compared lie within 1 meV per magnetic atom of each other, so in this method the crystal would order only below about 10 K, if at all, unless other pairs of spins couple more strongly.", "The magnetic order is undecided, since the lowest states are too close to rank with confidence. One of them has opposed spins and no net moment, and the values are for another.", "This is the lowest state found from six collinear starts. The list's distances and energies, per Hg, are from rougher runs with fewer k-points, on the structure relaxed from parallel spins. With the full k-points, and relaxed only where that promised a gain, the best other state lies within 0.1 meV per Hg of it. In the rougher runs, an opposed order at +0.7 meV per Hg has a gap in r²SCAN that is 0.10 eV wider than parallel spins'. The list leaves out further states, from +0.7 up."]}}